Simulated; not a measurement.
{"formula": "LaSi2", "space_group": "I4_1/amd", "property": "relaxed structure and ground state", "method": {"name": "PBE+D3", "program": "dft", "in_general": "The crystal is relaxed with density functional theory in a plane-wave PAW code, using PBE+D3, with spin. That is PBE, a GGA functional, with the D3(BJ) correction for dispersion forces. DFT starts from a learned potential's guess (PET-MAD or PET-OMat) where that lies near the starting structure, and from the starting structure too where the guess goes far. A few collinear magnetic orders are tried wherever a moment survives, and the relaxation keeps the starting symmetry unless such an order lowers it. All this is at 0 K, for perfectly ordered crystals, without zero-point energy, spin–orbit coupling or a Hubbard U."}, "structure": {"origin_choice": 2, "cell": {"a": 4.262, "c": 13.804}, "sites": [["La", "4a", 0, 0.75, 0.125], ["Si", "8e", 0, 0.25, 0.2903]], "relaxed_in": "PBE+D3", "starting_structure": "a calculated one from the Materials Project", "before_relaxation": {"space_group": "I4_1/amd", "origin_choice": 2, "cell": {"a": 4.388, "c": 13.61}, "sites": [["La", "4a", 0, 0.75, 0.125], ["Si", "8e", 0, 0.25, 0.2892]]}}, "values": {"volume_Å3_per_atom": 20.9, "density_g_per_cm3": 5.17, "formation_energy_eV_per_atom": -0.729, "band_gap_eV": 0.0, "magnetic_order": "none"}, "notes_on_the_results": {"notes": ["Relaxed LaSi₂: space group I4_1/amd, 6 atoms in the primitive cell, 20.90 Å³ per atom, 5.17 g/cm³", "Neighbours: La has 12 Si (4 at 3.12 and 8 at 3.23 Å). Si has 3 Si (1 at 2.34 and 2 at 2.40 Å) and 6 La (2 at 3.12 and 4 at 3.23 Å).", "Formation energy: −0.729 eV per atom, from double hcp La (space group P6_3/mmc) and Si (space group Fd-3m).", "Magnetism: no moments. No lower state came from starting with parallel or opposed spins.", "Band gap (PBE+D3): none, so it is a metal. The density of states at the Fermi level, averaged over about 0.1 eV, is 0.55 per eV per atom."]}, "run_times": {"this_calculation": ["PBE+D3 single point, 13 runs: from 3 s (6 atoms, 243 k-points, light settings) to 17 s (12 atoms, 144 k-points, spin-polarised, light settings) on 4 vCPUs, summing to 88 s.", "PBE+D3 relaxation, 2 runs (6 atoms): 5 s (288 k-points, 5 steps) and 9 s (800 k-points, 4 steps) on 4 vCPUs (AMD EPYC).", "PBE+D3 single point with band energies (6 atoms, 400 k-points, bands at 172 k-points): 17 s on 4 vCPUs (Intel Xeon).", "s-dftd3, D3 dispersion energies at several volumes (6 atoms): 1 s on 4 vCPUs (AMD EPYC).", "Together these used 8.0 vCPU-minutes."]}}